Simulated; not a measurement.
{"material": "amorphous Al₀.₅Si₀.₅O₁.₂₇N₀.₃₂ on monolayer MoSe₂", "family": "amorphous insulators on monolayer channels", "design": {"channel": "MoSe2", "host": "Si", "guest": "Al", "share": 0.5, "nitrogen": 0.2}, "what": "one periodic stack of amorphous Al₀.₅Si₀.₅O₁.₂₇N₀.₃₂ and monolayer MoSe₂, with two interfaces", "formula": "Al28Mo12H8N18O75Se24Si28", "method": "A stack is periodic, with one perfect trigonal prismatic sheet of 12 formula units between the two faces of a film of the insulator. The film was melted and quenched alone by the learned potential PET-MAD, with every mass set to 25 u, and four hydrogens on each face, which extra anions balance (two H₂O in an oxide). Restraints kept it within 21 Å, the anions apart, and each hydrogen on an anion near its face. That potential, with D3's dispersion, laid the sheet on the film and set the stack's height. Then r²SCAN+rVV10 relaxed its atoms for up to about eight steps at Γ, and r²SCAN at one other k-point lined up the sheet and the film's middle by the potentials at their atoms. The insulator's edges are medians over 6 cells of the glass alone, which PET-MAD quenched and r²SCAN relaxed. They are from PBE0 with 1/ε∞ of exact exchange, in one snapshot of PET-MAD's zero-point and 300 K vibrations. The sheet is cut from the 2H crystal, as r²SCAN+rVV10 relaxes that. Its edges are the free sheet's in HSE06, each moved as spin–orbit coupling moves r²SCAN's. The code is our DFT code, but for the crystal, the spin–orbit shifts and the glass's ε∞, which are VASP's.", "check_against_measurements": {"summary": "This method failed its check, against 20 barriers for holes by photoemission on MoS₂ and WS₂ of one or more layers. A change of insulator was 1.31 eV off (root mean square), where 0.5 was allowed and predicting no change gives 1.28. The values were 1.0 eV off, and the worst, one each of TiO₂ and ZnO, 2.5 eV. Three changes of channel on silica were 0.95 eV off, against 0.57. Six conduction edges by internal photoemission were from 0.4 eV too low to 1.4 eV too high. These figures are from before hydrogen was tethered to the anions in the melt. The channel's gap, which the barrier for electrons subtracts, is unchecked, as are the density, the permittivity and the bonds.", "properties": {}}, "caveats": ["The barriers rest on the dipoles of the film's faces, which the potential and the assumed amount of hydrogen set, and the standard errors leave that out. The potential feels no long-range field, and nothing keeps a film unpolarised. So a stack's barriers are for the film's middle, between faces whose own can differ by 2 eV. An insulator that is grown on a sheet may meet it quite differently, and its screening of the sheet's gap isn't included.", "A stack has a gap if r²SCAN gives it over 0.3 eV at its one k-point. The others are averaged in, and the mean is unsound if they are the majority.", "By our own rule, a cell is partly crystallised if its cations' strongest Bragg peak is over half a perfect crystal's. Glassy ones have 0.15 to 0.4 of it, and some lie between.", "The hybrid's gaps of these glasses can miss those of real films by about 2 eV either way. Silica's is 9.9 eV against a measured 8.9 (Afanas'ev and Stesmans, 2000).", "The quick quench leaves defects in some films, such as molecules of water, or silicon with under four anions."], "this_stack": {"electron_barrier_ev": 1.177, "hole_barrier_ev": 3.912, "r2scan_gap_at_one_k_point_ev": 0.571}, "mean_of_all_stacks": {"electron_barrier_ev": 1.979, "hole_barrier_ev": 3.114, "percent_with_a_gap": 93.75}, "partly_crystallised": false, "strongest_bragg_peak_of_the_cations": 0.226, "closest_pair_across_without_hydrogen": {"atoms": "Se–O", "angstrom": 3.14}, "hydrogens_on_no_anion": 0, "oxygens_with_two_or_more_hydrogens": 0, "silicons_with_under_four_anions": 2, "quench_ps": 14.1, "structure_from_learned_potential": {"lattice_angstrom": [[11.46, 0.0, 0.0], [-5.73, 9.924, 0.0], [0.0, 0.0, 27.728]], "sites_fractional": [["Mo", 0.1642, 0.6662, 0.061], ["Se", 0.8313, 0.3334, 0.0018], ["Se", 0.8314, 0.3341, 0.1215], ["Mo", 0.3329, 0.0001, 0.0615], ["Se", 0.9976, 0.6663, 0.0015], ["Se", 0.9982, 0.6667, 0.1209], ["Mo", 0.1655, 0.1674, 0.0614], ["Se", 0.8317, 0.8337, 0.0017], ["Se", 0.8318, 0.8331, 0.1211], ["Mo", 0.3314, 0.4999, 0.0615], ["Se", 0.9986, 0.1676, 0.0021], ["Se", 0.9989, 0.1673, 0.1213], ["Mo", 0.4979, 0.8331, 0.0615], ["Se", 0.1644, 0.4991, 0.0018], ["Se", 0.1647, 0.5006, 0.1211], ["Mo", 0.4984, 0.3334, 0.0618], ["Se", 0.1662, 0.0003, 0.0019], ["Se", 0.1651, 0.0, 0.1203], ["Mo", 0.6648, 0.6665, 0.0615], ["Se", 0.3321, 0.3334, 0.0018], ["Se", 0.3314, 0.3337, 0.1212], ["Mo", 0.8325, 0.0003, 0.0617], ["Se", 0.4982, 0.6665, 0.0018], ["Se", 0.4979, 0.6668, 0.1211], ["Mo", 0.6651, 0.1674, 0.0618], ["Se", 0.3319, 0.8335, 0.0016], ["Se", 0.3299, 0.8315, 0.1204], ["Mo", 0.8311, 0.4997, 0.0615], ["Se", 0.4986, 0.1673, 0.0021], ["Se", 0.4984, 0.1667, 0.1216], ["Mo", 0.998, 0.8329, 0.0612], ["Se", 0.6646, 0.4997, 0.0018], ["Se", 0.6648, 0.5004, 0.1212], ["Mo", 0.9976, 0.3336, 0.0617], ["Se", 0.6658, 0.0005, 0.0024], ["Se", 0.6653, 0.0, 0.1211], ["N", 0.4364, 0.9284, 0.6108], ["Si", 0.3974, 0.1388, 0.3229], ["Si", 0.9351, 0.3816, 0.701], ["O", 0.806, 0.1579, 0.327], ["Al", 0.0611, 0.1392, 0.6182], ["Al", 0.6027, 0.0007, 0.5795], ["O", 0.4499, 0.3669, 0.5491], ["O", 0.7474, 0.7985, 0.569], ["O", 0.5578, 0.1802, 0.4585], ["Si", 0.1458, 0.1321, 0.3461], ["Al", 0.8021, 0.5373, 0.5324], ["Si", 0.865, 0.1837, 0.4427], ["Si", 0.5357, 0.2425, 0.7713], ["O", 0.1286, 0.17, 0.6765], ["Al", 0.3306, 0.3051, 0.8077], ["Al", 0.9065, 0.6263, 0.3115], ["N", 0.8966, 0.4255, 0.6446], ["O", 0.4756, 0.911, 0.2214], ["Al", 0.5664, 0.4192, 0.6974], ["O", 0.3729, 0.0821, 0.3805], ["Si", 0.5138, 0.7785, 0.5066], ["O", 0.5086, 0.3204, 0.6397], ["Si", 0.3046, 0.3629, 0.4621], ["Al", 0.6715, 0.0936, 0.7246], ["O", 0.0858, 0.0174, 0.3943], ["O", 0.0678, 0.8076, 0.6656], ["Al", 0.4231, 0.7262, 0.3349], ["Si", 0.7955, 0.8854, 0.6196], ["O", 0.5825, 0.9291, 0.5246], ["O", 0.6434, 0.4021, 0.7557], ["N", 0.5426, 0.9039, 0.7101], ["O", 0.6771, 0.4131, 0.4064], ["N", 0.3038, 0.0401, 0.6546], ["O", 0.7324, 0.9913, 0.6177], ["O", 0.9147, 0.4469, 0.7468], ["N", 0.5703, 0.0726, 0.8916], ["O", 0.3022, 0.5365, 0.3264], ["Si", 0.2742, 0.7332, 0.4432], ["O", 0.7338, 0.5425, 0.6697], ["O", 0.4441, 0.4798, 0.804], ["O", 0.8325, 0.049, 0.4095], ["Si", 0.35, 0.6067, 0.6], ["Al", 0.7907, 0.1813, 0.6351], ["Si", 0.3329, 0.9969, 0.5978], ["O", 0.0239, 0.3411, 0.2812], ["O", 0.0765, 0.6192, 0.3167], ["N", 0.5398, 0.9671, 0.8852], ["O", 0.2934, 0.816, 0.6984], ["O", 0.195, 0.227, 0.8466], ["N", 0.607, 0.8041, 0.341], ["O", 0.3952, 0.6616, 0.7616], ["O", 0.421, 0.6763, 0.5497], ["Al", 0.3905, 0.8115, 0.7563], ["Al", 0.8131, 0.2824, 0.532], ["Al", 0.822, 0.5078, 0.7774], ["Si", 0.898, 0.1156, 0.7938], ["N", 0.338, 0.7985, 0.3021], ["Si", 0.4282, 0.8451, 0.663], ["O", 0.9797, 0.4008, 0.5488], ["O", 0.2362, 0.9067, 0.2409], ["O", 0.9676, 0.2271, 0.614], ["Si", 0.3562, 0.4539, 0.3654], ["O", 0.6263, 0.1493, 0.6666], ["Al", 0.853, 0.3264, 0.3517], ["Si", 0.3076, 0.3567, 0.5641], ["O", 0.7496, 0.6239, 0.3264], ["Si", 0.1251, 0.9327, 0.2681], ["O", 0.2904, 0.8898, 0.4392], ["O", 0.7985, 0.6613, 0.5018], ["Al", 0.1234, 0.2876, 0.7193], ["Si", 0.2818, 0.0097, 0.7991], ["O", 0.4556, 0.0677, 0.2878], ["Al", 0.6306, 0.4434, 0.3484], ["O", 0.1882, 0.5523, 0.588], ["Si", 0.2074, 0.9029, 0.6936], ["Al", 0.4641, 0.0371, 0.4233], ["N", 0.7655, 0.8217, 0.6751], ["O", 0.0224, 0.2873, 0.4482], ["O", 0.0062, 0.2435, 0.7638], ["Al", 0.4833, 0.1619, 0.6641], ["O", 0.0588, 0.9928, 0.2307], ["O", 0.8374, 0.1605, 0.8382], ["O", 0.2618, 0.2889, 0.3525], ["Si", 0.934, 0.1799, 0.2907], ["O", 0.0121, 0.1215, 0.3235], ["N", 0.5263, 0.5328, 0.363], ["Al", 0.0337, 0.8275, 0.6063], ["O", 0.2591, 0.2806, 0.7473], ["Al", 0.904, 0.9369, 0.4213], ["Si", 0.2054, 0.7598, 0.3403], ["O", 0.6221, 0.7387, 0.4874], ["Si", 0.7698, 0.7833, 0.5106], ["O", 0.7662, 0.0175, 0.757], ["Al", 0.0346, 0.4096, 0.6146], ["O", 0.3468, 0.4654, 0.6076], ["Si", 0.6665, 0.6959, 0.3565], ["O", 0.4199, 0.7653, 0.4613], ["O", 0.0876, 0.4048, 0.6842], ["Si", 0.6908, 0.3158, 0.4428], ["N", 0.2879, 0.4609, 0.4198], ["O", 0.8149, 0.4525, 0.8356], ["O", 0.4901, 0.5118, 0.71], ["O", 0.8403, 0.2135, 0.6976], ["O", 0.1647, 0.9809, 0.8388], ["O", 0.6111, 0.1583, 0.7674], ["O", 0.6459, 0.7158, 0.7567], ["O", 0.7813, 0.3952, 0.4919], ["Al", 0.1225, 0.4849, 0.3156], ["O", 0.2733, 0.6995, 0.3837], ["N", 0.2187, 0.059, 0.3123], ["O", 0.8739, 0.0895, 0.2435], ["O", 0.4054, 0.6975, 0.6471], ["O", 0.7934, 0.791, 0.3921], ["O", 0.193, 0.21, 0.5777], ["O", 0.2494, 0.4128, 0.5176], ["O", 0.5008, 0.2949, 0.3218], ["O", 0.7134, 0.1787, 0.5785], ["O", 0.1867, 0.9034, 0.573], ["O", 0.7949, 0.1563, 0.4932], ["O", 0.4529, 0.232, 0.7166], ["Al", 0.2564, 0.1497, 0.7107], ["O", 0.0066, 0.795, 0.2921], ["Si", 0.5324, 0.3141, 0.5817], ["O", 0.9106, 0.6458, 0.5902], ["O", 0.8594, 0.6621, 0.7551], ["O", 0.0245, 0.0205, 0.9041], ["Al", 0.144, 0.5012, 0.5241], ["Si", 0.812, 0.5077, 0.6263], ["Al", 0.7716, 0.6936, 0.7137], ["Al", 0.679, 0.8622, 0.7236], ["Si", 0.3785, 0.9209, 0.2608], ["N", 0.3385, 0.8941, 0.8007], ["Al", 0.2014, 0.9405, 0.3867], ["Al", 0.1217, 0.4504, 0.4243], ["N", 0.1494, 0.5885, 0.4681], ["N", 0.7022, 0.4184, 0.5787], ["O", 0.9662, 0.9568, 0.6089], ["O", 0.9627, 0.0269, 0.8129], ["Al", 0.6896, 0.9846, 0.3633], ["O", 0.8892, 0.9145, 0.4835], ["N", 0.4026, 0.1855, 0.8078], ["O", 0.4509, 0.1467, 0.5743], ["O", 0.794, 0.2669, 0.4127], ["Si", 0.0898, 0.0676, 0.8504], ["N", 0.2126, 0.9912, 0.7422], ["O", 0.0295, 0.4168, 0.3695], ["O", 0.5629, 0.9971, 0.3898], ["Si", 0.4849, 0.5861, 0.7605], ["N", 0.8004, 0.4319, 0.318], ["H", 0.7638, 0.3852, 0.2854], ["H", 0.0903, 0.001, 0.1975], ["H", 0.5339, 0.9862, 0.2011], ["H", 0.9222, 0.0444, 0.2326], ["H", 0.7865, 0.4854, 0.8623], ["H", 0.8395, 0.2459, 0.8365], ["H", 0.3414, 0.8647, 0.835], ["H", 0.9584, 0.0462, 0.9114]]}, "structure_after_r2scan": {"lattice_angstrom": [[11.46, 0.0, 0.0], [-5.73, 9.924, 0.0], [0.0, 0.0, 27.728]], "sites_fractional": [["Mo", 0.1601, 0.6505, 0.0622], ["Se", 0.8271, 0.3174, 0.0026], ["Se", 0.8275, 0.3176, 0.1229], ["Mo", 0.3277, 0.9835, 0.0627], ["Se", 0.9931, 0.6504, 0.0024], ["Se", 0.9939, 0.6509, 0.1225], ["Mo", 0.1614, 0.1512, 0.062], ["Se", 0.8271, 0.8173, 0.0025], ["Se", 0.8274, 0.8174, 0.1227], ["Mo", 0.3271, 0.4839, 0.0626], ["Se", 0.9937, 0.1516, 0.003], ["Se", 0.9949, 0.1511, 0.1221], ["Mo", 0.4934, 0.8171, 0.0626], ["Se", 0.1604, 0.4838, 0.0025], ["Se", 0.1606, 0.4846, 0.1225], ["Mo", 0.4937, 0.3177, 0.0628], ["Se", 0.1615, 0.9837, 0.0025], ["Se", 0.1611, 0.9843, 0.1216], ["Mo", 0.6607, 0.6512, 0.0627], ["Se", 0.3279, 0.3179, 0.0023], ["Se", 0.3268, 0.3173, 0.1225], ["Mo", 0.8274, 0.9837, 0.0627], ["Se", 0.4939, 0.6508, 0.0027], ["Se", 0.4936, 0.6507, 0.1226], ["Mo", 0.6612, 0.1509, 0.0628], ["Se", 0.3273, 0.8174, 0.0024], ["Se", 0.3257, 0.8155, 0.1222], ["Mo", 0.827, 0.4838, 0.0627], ["Se", 0.494, 0.1511, 0.0031], ["Se", 0.4941, 0.1509, 0.1226], ["Mo", 0.9935, 0.8173, 0.0624], ["Se", 0.6604, 0.4842, 0.0028], ["Se", 0.6606, 0.4844, 0.1226], ["Mo", 0.9937, 0.3179, 0.0627], ["Se", 0.6608, 0.9838, 0.003], ["Se", 0.6609, 0.9835, 0.1225], ["N", 0.4449, 0.9307, 0.6097], ["Si", 0.3732, 0.1314, 0.331], ["Si", 0.9399, 0.3796, 0.7002], ["O", 0.7983, 0.165, 0.3241], ["Al", 0.0687, 0.1403, 0.6168], ["Al", 0.6099, 0.9974, 0.5761], ["O", 0.4553, 0.3707, 0.5483], ["O", 0.7554, 0.7985, 0.5702], ["O", 0.552, 0.1865, 0.4577], ["Si", 0.1296, 0.1465, 0.3415], ["Al", 0.8097, 0.5406, 0.5308], ["Si", 0.8516, 0.1857, 0.4412], ["Si", 0.5434, 0.2442, 0.7703], ["O", 0.1383, 0.1723, 0.6751], ["Al", 0.337, 0.3065, 0.807], ["Al", 0.9034, 0.6396, 0.3186], ["N", 0.9007, 0.4248, 0.6447], ["O", 0.4731, 0.9465, 0.2196], ["Al", 0.5731, 0.4211, 0.6968], ["O", 0.3411, 0.0668, 0.3872], ["Si", 0.5184, 0.7642, 0.5053], ["O", 0.5148, 0.3256, 0.6391], ["Si", 0.2985, 0.3554, 0.4585], ["Al", 0.678, 0.0949, 0.724], ["O", 0.0585, 0.076, 0.3919], ["O", 0.0758, 0.8109, 0.6655], ["Al", 0.4185, 0.7309, 0.332], ["Si", 0.803, 0.8856, 0.6198], ["O", 0.5859, 0.9157, 0.5234], ["O", 0.6502, 0.4047, 0.7556], ["N", 0.5503, 0.9045, 0.7088], ["O", 0.6735, 0.4286, 0.4103], ["N", 0.3126, 0.0419, 0.6543], ["O", 0.7383, 0.9907, 0.6175], ["O", 0.9192, 0.4441, 0.7464], ["N", 0.606, 0.1182, 0.8899], ["O", 0.2931, 0.5424, 0.3247], ["Si", 0.2884, 0.7309, 0.443], ["O", 0.7406, 0.5437, 0.67], ["O", 0.4511, 0.4812, 0.8036], ["O", 0.8164, 0.0532, 0.4084], ["Si", 0.3492, 0.6019, 0.5994], ["Al", 0.7958, 0.1766, 0.634], ["Si", 0.3402, 0.998, 0.5972], ["O", 0.0022, 0.3608, 0.2792], ["O", 0.0724, 0.6298, 0.3203], ["N", 0.5511, 0.0085, 0.8861], ["O", 0.3021, 0.8196, 0.698], ["O", 0.2005, 0.2271, 0.8454], ["N", 0.6012, 0.811, 0.3385], ["O", 0.4035, 0.6641, 0.761], ["O", 0.4227, 0.6698, 0.5499], ["Al", 0.398, 0.8134, 0.7552], ["Al", 0.8101, 0.2834, 0.5305], ["Al", 0.8294, 0.5091, 0.7768], ["Si", 0.9061, 0.1139, 0.7936], ["N", 0.3296, 0.7924, 0.2958], ["Si", 0.4355, 0.8459, 0.6614], ["O", 0.9773, 0.4006, 0.5481], ["O", 0.226, 0.915, 0.2417], ["O", 0.9741, 0.2274, 0.6131], ["Si", 0.3462, 0.4569, 0.3618], ["O", 0.6329, 0.1511, 0.6667], ["Al", 0.848, 0.3325, 0.3496], ["Si", 0.3091, 0.3546, 0.5617], ["O", 0.7436, 0.633, 0.3307], ["Si", 0.1143, 0.9383, 0.2703], ["O", 0.3112, 0.8841, 0.4487], ["O", 0.8265, 0.6779, 0.5037], ["Al", 0.1306, 0.2878, 0.718], ["Si", 0.2908, 0.0124, 0.7985], ["O", 0.4355, 0.0649, 0.2949], ["Al", 0.6213, 0.4479, 0.3514], ["O", 0.1884, 0.5495, 0.5869], ["Si", 0.2152, 0.9059, 0.6931], ["Al", 0.4543, 0.0381, 0.424], ["N", 0.7738, 0.8233, 0.6757], ["O", 0.0073, 0.2924, 0.4514], ["O", 0.0131, 0.2396, 0.7625], ["Al", 0.4921, 0.1658, 0.6618], ["O", 0.041, 0.9872, 0.2303], ["O", 0.8537, 0.1632, 0.8392], ["O", 0.2536, 0.302, 0.343], ["Si", 0.9217, 0.1969, 0.2841], ["O", 0.0131, 0.1427, 0.3077], ["N", 0.5161, 0.5392, 0.3622], ["Al", 0.0402, 0.828, 0.6057], ["O", 0.2668, 0.2818, 0.7464], ["Al", 0.906, 0.9461, 0.4203], ["Si", 0.2114, 0.7749, 0.3392], ["O", 0.625, 0.718, 0.4915], ["Si", 0.7798, 0.788, 0.5106], ["O", 0.7713, 0.0174, 0.7579], ["Al", 0.0356, 0.4089, 0.6125], ["O", 0.343, 0.4587, 0.607], ["Si", 0.658, 0.7038, 0.3581], ["O", 0.4285, 0.7385, 0.4582], ["O", 0.0927, 0.4039, 0.6845], ["Si", 0.6846, 0.3213, 0.442], ["N", 0.2746, 0.4479, 0.4176], ["O", 0.8216, 0.454, 0.8349], ["O", 0.4982, 0.5152, 0.7096], ["O", 0.8462, 0.2112, 0.6966], ["O", 0.1741, 0.9829, 0.8384], ["O", 0.6217, 0.1627, 0.7672], ["O", 0.6538, 0.7168, 0.7571], ["O", 0.7797, 0.3977, 0.4914], ["Al", 0.1148, 0.4968, 0.3152], ["O", 0.2853, 0.7115, 0.3823], ["N", 0.2033, 0.0658, 0.313], ["O", 0.862, 0.1169, 0.2343], ["O", 0.4048, 0.6949, 0.6463], ["O", 0.7748, 0.7981, 0.3965], ["O", 0.2001, 0.2057, 0.5762], ["O", 0.2457, 0.407, 0.5168], ["O", 0.4864, 0.287, 0.334], ["O", 0.7181, 0.1767, 0.5782], ["O", 0.194, 0.9047, 0.5733], ["O", 0.7766, 0.1554, 0.4911], ["O", 0.4621, 0.2338, 0.7157], ["Al", 0.2654, 0.1519, 0.7097], ["O", 0.9947, 0.8001, 0.2932], ["Si", 0.5387, 0.3196, 0.5809], ["O", 0.9193, 0.6474, 0.592], ["O", 0.8689, 0.6643, 0.755], ["O", 0.0339, 0.021, 0.9039], ["Al", 0.1419, 0.4971, 0.5219], ["Si", 0.819, 0.5094, 0.6261], ["Al", 0.7808, 0.6953, 0.7135], ["Al", 0.6862, 0.863, 0.7237], ["Si", 0.3677, 0.9288, 0.2619], ["N", 0.3499, 0.8991, 0.7997], ["Al", 0.1636, 0.906, 0.4022], ["Al", 0.1133, 0.4474, 0.4235], ["N", 0.1564, 0.5881, 0.4671], ["N", 0.7088, 0.4231, 0.5784], ["O", 0.9738, 0.9581, 0.6097], ["O", 0.9701, 0.0241, 0.8122], ["Al", 0.6793, 0.9888, 0.3621], ["O", 0.8824, 0.9263, 0.4839], ["N", 0.4102, 0.188, 0.8068], ["O", 0.458, 0.1512, 0.5757], ["O", 0.7868, 0.2748, 0.4111], ["Si", 0.0972, 0.0673, 0.8501], ["N", 0.2211, 0.9939, 0.7418], ["O", 0.0242, 0.4183, 0.3689], ["O", 0.555, 0.0087, 0.3868], ["Si", 0.4927, 0.5884, 0.7602], ["N", 0.7916, 0.4426, 0.3213], ["H", 0.7635, 0.4074, 0.2868], ["H", 0.0866, 0.0102, 0.1994], ["H", 0.5295, 0.0361, 0.2072], ["H", 0.9001, 0.0598, 0.2271], ["H", 0.8015, 0.4909, 0.8625], ["H", 0.8528, 0.2471, 0.8378], ["H", 0.3695, 0.8823, 0.8341], ["H", 0.9805, 0.059, 0.915]]}, "definitions": "The barrier for holes is the channel's valence edge less the insulator's, and that for electrons is the insulator's conduction edge less the channel's. By our own rule, the glass's valence edge passes over one filled level for every 20 anions, which in oxides usually puts it 0.2 to 0.7 eV under the highest, and with nitrogen can put it further. Its conduction edge passes over up to as many empty levels that are spread over fewer than ten atoms.", "run_times": ["r²SCAN and HSE06 on the channel in our DFT code, 2 runs (3 to 12 atoms): 10 to 58 s each on 16 vCPUs (AMD EPYC).", "melt, quench and vibrations of the glass with PET-MAD, 6 runs (124 atoms): 2,225 to 3,241 s each on 4 vCPUs (AMD EPYC).", "r²SCAN relaxation of the glass in our DFT code, 6 runs (124 atoms): 115 to 308 s each on 16 vCPUs (AMD EPYC, Intel Xeon).", "levels of the glass in our DFT code, once with HSE06 and twice with dielectric-dependent PBE0, 6 runs (124 atoms): 202 to 381 s each on 16 vCPUs (AMD EPYC, Intel Xeon).", "melt and quench of the film with PET-MAD, 16 runs (157 atoms): 2,456 to 3,215 s each on 4 vCPUs (AMD EPYC).", "relaxation of the sheet on the film with PET-MAD and D3, 16 runs (193 atoms): 375 to 791 s each on 4 vCPUs (AMD EPYC).", "r²SCAN+rVV10 relaxation of the stack in our DFT code, 16 runs (193 atoms): 83 to 189 s each on 16 vCPUs (AMD EPYC, Intel Xeon)."]}